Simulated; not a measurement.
{"formula": "BaPtCuZn", "space_group": "R3m", "property": "orbital make-up of the electronic states", "method": {"name": "r²SCAN, with Löwdin's projections of the states", "program": "our DFT code", "known_error": "In our tests on 61 crystals, our DFT code and VASP agreed within 0.05 eV on a centre and 1 point on a share nine times in ten, but another choice of orbitals often changes a share by 10 to 60% of itself, and typically moves a centre by 0.1 eV, or by 0.3 for an early metal's d and 0.7 for a metal's p."}, "notes": ["Our DFT code projects the states on free atoms' orbitals, made orthogonal by Löwdin's method, and our own script averages over energy, so counts and shares are approximate.", "A shell's centre is the mean energy of the middle 80% of its filled states, over all its element's atoms, and its marks are the means around their 10% and 90% points. Its count includes its share of the bonds, so a formally empty shell has one too.", "In our tests against measurement (in arXiv:1505.05245 and arXiv:2007.11150), r²SCAN put the d states of Zn and Cd 1.6 to 3.2 eV too high.", "Energies are from the Fermi level, and states are counted down to −12 eV, or −17 for Ba 5p and Zn 3d. A shell may have gaps between its marks, so its centre is a mean and needn't be a level. Weight in a distant band can pull a mark far out, and the centre too.", "Densities of states are of both spins, and are converged to about 5%, except beside narrow peaks and in dips. Those at the Fermi level are averaged over about 0.1 eV, so beside a steep edge they take in its tail.", "The empty d shell of Ba is projected on for the shares, and not for the counts.", "The d shell of Ba is wide enough to take in part of the neighbours' states, so its weight at the Fermi level can be too high.", "These states are calculated without spin–orbit coupling, which would split Ba 5p and Pt 5d."], "caution": "Some of these results are doubtful; see the notes after them.", "values": {"filled_shells": {"Ba 5p": {"electrons_per_atom": 6.0, "centre_eV": -13.92, "lower_mark_eV": -14.1, "upper_mark_eV": -13.8}, "Pt 5d": {"electrons_per_atom": 9.4, "centre_eV": -3.11, "lower_mark_eV": -4.8, "upper_mark_eV": -1.7}, "Cu 3d": {"electrons_per_atom": 9.8, "centre_eV": -2.89, "lower_mark_eV": -3.9, "upper_mark_eV": -1.9}, "Zn 3d": {"electrons_per_atom": 10.0, "centre_eV": -7.35, "lower_mark_eV": -7.6, "upper_mark_eV": -6.8}}, "states_at_the_fermi_level_per_eV_per_atom": 0.4, "mean_states_per_eV_per_atom_in_ranges_from_the_fermi_level": {"−1.5 to 0 eV": 0.37, "−0.3 to 0 eV": 0.42, "0 to 0.3 eV": 0.33, "0 to 1.5 eV": 0.55}, "shares_at_the_fermi_level_percent": {"Ba 5d": 34, "Pt 5d": 14, "Cu 3d": 6, "Zn 3d": 1, "the rest": 46}, "states_at_the_fermi_level_per_eV_per_atom_of_its_element": {"Ba 5d": 0.55, "Pt 5d": 0.22, "Cu 3d": 0.089, "Zn 3d": 0.011}}, "structure": {"cell": {"a": 4.388, "c": 16.592}, "sites": [["Ba", "3a", 0, 0, 0], ["Pt", "3a", 0, 0, 0.1925], ["Cu", "3a", 0, 0, 0.8152], ["Zn", "3a", 0, 0, 0.5066]], "relaxed_in": "r²SCAN", "starting_structure": "a calculated one from the Alexandria database"}, "ground_state": {"method": "r²SCAN", "program": "our DFT code", "energy_above_hull_meV_per_atom": 33, "magnetic_order": "none"}, "notes_on_the_results": {"notes": ["Within 1.5 eV of the Fermi level the density of states, per eV and atom and averaged over about 0.1 eV, is highest (0.74) at the upper end of that range. Within 1.5 eV of the Fermi level it is lowest (0.32) at +0.25 eV.", "The rest of the states lies in shells that aren't named, such as most elements' outer s, or in no orbital, as between the atoms. At the Fermi level it is so large that the named shells are a poor description. Most metals' empty p shells aren't projected on, so their neighbours' counts and shares take in part of that weight."]}, "run_times": {"this_property": ["Our DFT code, r²SCAN single point with density of states, 2 runs (4 atoms, 10×10×10 k-mesh, 18×18×18 k-mesh for the density of states): 13 to 21 s each on 16 vCPUs (AMD EPYC).", "Of these, the runs added for the analysis of the shells (methods run: r²SCAN) used 3.5 vCPU-minutes.", "Of these, the runs added for the analysis of the Fermi level (methods run: r²SCAN) used 5.6 vCPU-minutes.", "A calculation may also rest on runs that weren't added for it."]}}